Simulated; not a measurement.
{"series": "added Br (1/8 for each (1×1) cell), on bare fcc (110) faces of the class: metal", "what_changes": "the material, and with it the slab's cell and thickness", "about": "These values are gathered from the members' own records, and the series may have further members that aren't given here. A pair of members is compared in the methods that have both. The methods disagree on it if two put it in opposite orders, each by more than any stated margin, and it's otherwise too close to tell if one is within that margin. Signs are counted likewise. A percentage is null where the mean size is within the margin. Agreement between methods doesn't show that they're right.", "quantities": [{"quantity": "the mean energy of 1/2 Br₂(g) → Br(surface), in eV", "methods_and_checks": ["r²SCAN+rVV10, on the lowest structures that a search on learned potentials and DFT's relaxations found. A mean or a change counts from the starting surface. RPBE and rev-vdW-DF2 are single points on the r²SCAN+rVV10 structures and lattice, and of those only rev-vdW-DF2 has dispersion. The cell keeps the untreated lattice, so a modified layer can be strained. Energies have no zero-point, thermal or spin–orbit terms, and none is a barrier. Against measurements, r²SCAN+rVV10 overbound atoms on metals by a mean 12% of their bonds (28% for halogens), where RPBE erred by 5%, and its shifts of levels were off by 38%. Both missed our marks."], "members": [{"member": "bare Al(110), at 1.1 per nm²", "note": "The added atoms lie on the surface, and break none of its back bonds.", "r²SCAN+rVV10": -2.21, "RPBE": -1.8, "rev-vdW-DF2": -2.03}, {"member": "bare Cu(110), at 1.4 per nm²", "note": "The added atoms lie on the surface, and break none of its back bonds.", "r²SCAN+rVV10": -2.35, "RPBE": -1.63, "rev-vdW-DF2": -2.01}], "agreement": {"margin": 0.03, "all methods": {"on_each_member's_sign": {"agree": 2, "disagree": 0}, "on_each_pair's_order": {"agree": 0, "disagree": 1}}, "RPBE against r²SCAN+rVV10": {"on_each_member's_sign": {"agree": 2, "disagree": 0}, "on_each_pair's_order": {"agree": 0, "disagree": 1}, "mean_difference": 0.565, "mean_absolute_difference_as_percent_of_the_mean_size": 24.8, "mean_absolute_difference_in_changes_between_members_as_percent_of_their_mean_size": 221.4}, "rev-vdW-DF2 against r²SCAN+rVV10": {"on_each_member's_sign": {"agree": 2, "disagree": 0}, "on_each_pair's_order": {"agree": 0, "disagree": 0, "too_close_to_tell": 1}, "mean_difference": 0.26, "mean_absolute_difference_as_percent_of_the_mean_size": 11.4, "mean_absolute_difference_in_changes_between_members_as_percent_of_their_mean_size": 114.3}}}, {"quantity": "the change of the work function, in eV", "methods_and_checks": ["r²SCAN+rVV10, on the lowest structures that a search on learned potentials and DFT's relaxations found. A mean or a change counts from the starting surface. RPBE and rev-vdW-DF2 are single points on the r²SCAN+rVV10 structures and lattice, and of those only rev-vdW-DF2 has dispersion. The cell keeps the untreated lattice, so a modified layer can be strained. Energies have no zero-point, thermal or spin–orbit terms, and none is a barrier. Against measurements, r²SCAN+rVV10 overbound atoms on metals by a mean 12% of their bonds (28% for halogens), where RPBE erred by 5%, and its shifts of levels were off by 38%. Both missed our marks."], "members": [{"member": "bare Al(110), at 1.1 per nm²", "r²SCAN+rVV10": 0.51, "RPBE": 0.5, "rev-vdW-DF2": 0.49}, {"member": "bare Cu(110), at 1.4 per nm²", "r²SCAN+rVV10": 0.42, "RPBE": 0.42, "rev-vdW-DF2": 0.37}], "agreement": {"margin": 0.03, "all methods": {"on_each_member's_sign": {"agree": 2, "disagree": 0}, "on_each_pair's_order": {"agree": 1, "disagree": 0}}, "RPBE against r²SCAN+rVV10": {"on_each_member's_sign": {"agree": 2, "disagree": 0}, "on_each_pair's_order": {"agree": 1, "disagree": 0}, "mean_difference": -0.005, "mean_absolute_difference_as_percent_of_the_mean_size": 1.1, "mean_absolute_difference_in_changes_between_members_as_percent_of_their_mean_size": 11.1}, "rev-vdW-DF2 against r²SCAN+rVV10": {"on_each_member's_sign": {"agree": 2, "disagree": 0}, "on_each_pair's_order": {"agree": 1, "disagree": 0}, "mean_difference": -0.035, "mean_absolute_difference_as_percent_of_the_mean_size": 7.5, "mean_absolute_difference_in_changes_between_members_as_percent_of_their_mean_size": 33.3}}}]}